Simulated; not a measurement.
{"formula": "HfTi2NiPd3As4", "space_group": "Pm", "property": "relaxed structure and formation energy", "method": {"name": "r²SCAN", "program": "dft", "known_error": "On compounds other than oxides and halides in our tests, it missed measured formation enthalpies by 0.06 eV per atom and volumes by 1.6% on average. Its competing phases and elements may have used any of our builds. Put on one zero, their energies agreed within 0.13 meV per atom in nine of ten, but about one magnetic run in fifty ended in another state."}, "notes": ["A learned potential took the relaxation's first steps, and DFT finished it. No distortion of lower symmetry was looked for, except any that an order of spins or orbitals brings, so the crystal may be unstable against one.", "The values with spin–orbit coupling rest on a further run, with no atom moved. All the others leave it out.", "The hull is built from a list of measured and predicted phases of these elements, in the same method. Most of those were relaxed by a learned potential and then loosely by DFT, which in a few left the potential's cell as it was.", "In our tests the cohesive energies of 22 transition metals missed by 0.4 eV per atom on average, and a compound carries its elements' errors in proportion.", "The states at the Fermi level are averaged over about 0.1 eV.", "A label such as Ti1 counts that element's sites, in the structure's order.", "The formation energy is relative to hcp Hf, ω-Ti (lower in r²SCAN than its usual form), ferromagnetic fcc Ni, fcc Pd (ferromagnetic in r²SCAN, unlike the real metal; the moments lower that metal by about 10 meV per Pd atom) and black As (not its usual form).", "Our list of phases has no other structure of this formula, so none was compared."], "structure": {"cell": {"a": 6.436, "b": 3.782, "c": 7.511, "beta": 90.57}, "sites": [["Hf", "1a", 0, 0, 0], ["Ti", "1a", 0.5009, 0, 0.1273], ["Ti", "1b", 0.9179, 0.5, 0.6202], ["Ni", "1b", 0.8263, 0.5, 0.2517], ["Pd", "1a", 0.084, 0, 0.3697], ["Pd", "1a", 0.6078, 0, 0.735], ["Pd", "1b", 0.3119, 0.5, 0.8702], ["As", "1a", 0.1984, 0, 0.6791], ["As", "1a", 0.6914, 0, 0.4175], ["As", "1b", 0.233, 0.5, 0.1975], ["As", "1b", 0.71, 0.5, 0.9473]], "relaxed_in": "r²SCAN", "before_relaxation": {"source": "a calculated one from the Open Quantum Materials Database", "space_group": "Pm", "cell": {"a": 6.433, "b": 3.809, "c": 7.56, "beta": 90.57}, "sites": [["Hf", "1a", 0, 0, 0], ["Ti", "1a", 0.5004, 0, 0.1273], ["Ti", "1b", 0.9192, 0.5, 0.6226], ["Ni", "1b", 0.8234, 0.5, 0.2528], ["Pd", "1a", 0.0844, 0, 0.37], ["Pd", "1a", 0.6091, 0, 0.7373], ["Pd", "1b", 0.3105, 0.5, 0.8703], ["As", "1a", 0.2003, 0, 0.6786], ["As", "1a", 0.6891, 0, 0.4193], ["As", "1b", 0.2327, 0.5, 0.198], ["As", "1b", 0.7093, 0.5, 0.9482]]}}, "values": {"formation_energy_eV_per_atom": -0.761, "energy_above_hull_meV_per_atom": 36, "cohesive_energy_eV_per_atom": 4.78, "band_gap_eV": 0.0, "states_at_fermi_level_per_eV_per_atom": 0.13, "unenhanced_sommerfeld_coefficient_mJ_per_K2_per_mol_of_atoms": 0.32, "density_g_per_cm3": 8.65, "volume_Å3_per_atom": 16.62, "magnetic_order": "none", "formation_energy_with_spin_orbit_eV_per_atom": -0.759, "band_gap_with_spin_orbit_eV": 0.0, "states_at_fermi_level_with_spin_orbit_per_eV_per_atom": 0.13, "dimensions_of_bonding": 3, "is_polar": true, "nearest_neighbours_Å": {"Ni–As": 2.4, "Pd–As": 2.43, "Ti–As": 2.49, "Hf–As": 2.68}, "neighbours": {"Hf": "5 As (2 at 2.68, 1 at 2.74 and 2 at 2.82 Å), 4 Pd (1 at 2.82, 2 at 2.93 and 1 at 3.20 Å), 2 Ni at 2.91 Å and 4 Ti (1 at 3.35, 1 at 3.36 and 2 at 3.46 Å) [1 more As at 3.73 Å]", "Ti1": "5 As (1 at 2.49, 2 at 2.62 and 2 at 2.69 Å), 4 Pd (2 at 2.96, 1 at 3.03 and 1 at 3.26 Å), 2 Ni at 2.97 Å and 2 Hf at 3.35 and 3.36 Å", "Ti2": "5 As (2 at 2.65, 1 at 2.81 and 2 at 2.82 Å), 1 Ni at 2.82 Å, 5 Pd (2 at 2.88, 2 at 2.89 and 1 at 3.14 Å) and 2 Hf at 3.46 Å", "Ni": "4 As (1 at 2.40, 2 at 2.43 and 1 at 2.65 Å), 2 Pd at 2.66 Å, 3 Ti (1 at 2.82 and 2 at 2.97 Å) and 2 Hf at 2.91 Å [NiAs₄ tetrahedron, uneven bonds, angles 99 to 116°]", "Pd1": "4 As (1 at 2.43, 2 at 2.49 and 1 at 2.56 Å), 2 Ni at 2.66 Å, 1 Hf at 2.82 Å and 3 Ti (2 at 2.88 and 1 at 3.26 Å) [PdAs₄ tetrahedron, angles 99 to 117°]", "Pd2": "4 As (1 at 2.45, 2 at 2.56 and 1 at 2.66 Å), 2 Pd at 2.88 Å, 3 Ti (2 at 2.89 and 1 at 3.03 Å) and 1 Hf at 3.20 Å [PdAs₄ tetrahedron, angles 94 to 123°]", "Pd3": "4 As (2 at 2.48, 1 at 2.52 and 1 at 2.62 Å), 2 Pd at 2.88 Å, 2 Hf at 2.93 Å and 3 Ti (2 at 2.96 and 1 at 3.14 Å) [PdAs₄ tetrahedron, angles 89 to 120°]", "As1": "4 Pd (1 at 2.43, 2 at 2.48 and 1 at 2.66 Å), 2 Ti at 2.65 Å and 1 Hf at 2.74 Å", "As2": "2 Ni at 2.43 Å, 2 Pd at 2.45 and 2.56 Å and 3 Ti (1 at 2.49 and 2 at 2.82 Å)", "As3": "3 Pd (2 at 2.49 and 1 at 2.52 Å), 2 Ti at 2.62 Å, 1 Ni at 2.65 Å and 2 Hf at 2.82 Å", "As4": "1 Ni at 2.40 Å, 3 Pd (2 at 2.56 and 1 at 2.62 Å), 2 Hf at 2.68 Å and 3 Ti (2 at 2.69 and 1 at 2.81 Å)"}, "shortest_distances_of_other_pairs_Å": {"Hf–Hf": 3.78, "Ti–Ti": 3.78, "Ni–Ni": 3.78}, "lowest_mixture_of_other_formulas": [{"formula": "Ti3Ni4As4", "space_group": "Pm", "share_of_atoms": 0.25, "formation_energy_eV_per_atom": -0.76, "structure_is_from": "OQMD"}, {"formula": "HfPd5As", "space_group": "P4/mmm", "share_of_atoms": 0.242, "formation_energy_eV_per_atom": -0.684, "structure_is_from": "Alexandria"}, {"formula": "TiAs", "space_group": "P6_3/mmc", "share_of_atoms": 0.227, "formation_energy_eV_per_atom": -1.06, "structure_is_from": "the Materials Project"}, {"formula": "Hf3Pd4As4", "space_group": "Pm", "share_of_atoms": 0.206, "formation_energy_eV_per_atom": -0.847, "structure_is_from": "OQMD"}, {"formula": "PdAs2", "space_group": "Pa-3", "share_of_atoms": 0.074, "formation_energy_eV_per_atom": -0.345, "structure_is_from": "the Materials Project"}], "energy_above_that_mixture_meV_per_atom": 36}, "notes_on_the_results": {"notes": ["Through its 5 As, Hf shares edges with 2 Hf, 4 Ti, 2 Ni and 4 Pd, and corners with 4 Ti and 8 Pd. Through its 5 As, Ti1 shares edges with 2 Hf, 2 Ti, 2 Ni and 4 Pd, and corners with 4 Hf, 4 Ti (Ti–As–Ti 133 to 136°), 2 Ni and 6 Pd. Through its 5 As, Ti2 shares edges with 2 Hf, 2 Ti, 1 Ni and 5 Pd, and corners with 4 Ti (Ti–As–Ti 133 to 136°), 3 Ni and 5 Pd. Through its 4 As, Ni shares edges with 2 Hf, 3 Ti and 2 Pd, and corners with 5 Ti, 2 Ni (Ni–As–Ni 102°) and 6 Pd. Through its 4 As, Pd1 shares edges with 1 Hf, 3 Ti and 2 Ni, and corners with 3 Hf, 3 Ti and 8 Pd (Pd–As–Pd 99 to 130°). Through its 4 As, Pd2 shares edges with 1 Hf, 3 Ti and 2 Pd, and corners with 3 Hf, 5 Ti, 4 Ni and 4 Pd (Pd–As–Pd 95 to 116°). Through its 4 As, Pd3 shares edges with 2 Hf, 3 Ti and 2 Pd, and corners with 2 Hf, 3 Ti, 2 Ni and 6 Pd (Pd–As–Pd 99 to 130°).", "No lower state came from starting with parallel spins.", "It has no gap, as the valence and conduction bands overlap, by at least 0.26 eV.", "With spin–orbit coupling it has no gap, as the valence and conduction bands overlap by at least 0.25 eV. Without it there is none, as they overlap by at least 0.26 eV. The two overlaps come from different k-points, so a change in them needn't all be the coupling's."]}, "run_times": {"relaxation_and_ground_state": ["The learned potential PET-OMat, first guess at the structure, which DFT may not use (11 atoms): 9 s on 4 vCPUs (AMD EPYC).", "r²SCAN single point, 2 runs (11 atoms): 21 s (168 k-points, light settings) and 34 s (54 k-points, spin-polarised) on 4 vCPUs (AMD EPYC).", "r²SCAN single point, 3 runs (11 atoms): from 13 s (168 k-points, spin-polarised, light settings) to 21 s (480 k-points) on 16 vCPUs (AMD EPYC), summing to 49 s.", "r²SCAN relaxation (11 atoms, 210 k-points, 6 steps): 21 s on 16 vCPUs (AMD EPYC).", "r²SCAN single point with band energies, 3 runs (11 atoms, 240 k-points): from 10 s (bands at 26 k-points) to 59 s (bands at 1,148 k-points) on 16 vCPUs (AMD EPYC), summing to 1.8 min.", "r²SCAN single point with density of states (11 atoms, 96 k-points, 768-point k-mesh for the density of states): 16 s on 16 vCPUs (AMD EPYC).", "r²SCAN+SOC single point with density of states (11 atoms, 96 k-points, 768-point k-mesh for the density of states): 84 s on 16 vCPUs (AMD EPYC).", "r²SCAN+SOC single point with band energies (11 atoms, 96 k-points, bands at 16 k-points): 27 s on 16 vCPUs (AMD EPYC).", "Together these used 85 vCPU-minutes."]}}